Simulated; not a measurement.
{"formula": "MoSe1.727Te0.273", "space_group": "R3m", "property": "random alloy", "of": {"alloy": "Mo(Se1-xTex)2", "x": 0.136}, "method": {"name": "r²SCAN+rVV10 on a special quasirandom cell of 99 atoms, at 0 K and without the entropy of mixing; the gap is HSE06's without spin–orbit coupling, self-consistent on one k-point, plus what a dense mesh adds in the end members, and with degenerate band edges averaged", "program": "The DFT code, and icet 4.0 for the arrangement", "known_error": "In our tests on 150 semiconductors to which it gave 1 to 4 eV, HSE06 missed the measured gap by 0.3 eV on average, and was up to about 1 eV too narrow in ionic ones; in 15 alloys, mostly of tetrahedral semiconductors, its bowing was 0.2 eV off on average."}, "notes": ["A point with no name holds a band edge of an end member, and in the alloy may lie on a valley's slope.", "The gap with spin–orbit coupling is HSE06's, less the 0.02 eV that the coupling takes from the end members' gaps in r²SCAN+rVV10, in proportion.", "The distances are means over each shared site's 3 nearest atoms.", "Te is spread evenly over 2 kinds of site, though real atoms may prefer one.", "The formation energy is relative to bcc Mo, trigonal Te and trigonal Se.", "Our list of phases has no other structure of this formula, so none was compared.", "Coordinates of k are in the reciprocal axes of the conventional cell."], "structure": {"cell": {"a": 3.338, "c": 20.028}, "sites": [["Mo", "3a", 0, 0, 0], [{"Se": 0.864, "Te": 0.136}, "3a", 0, 0, 0.2499], [{"Se": 0.864, "Te": 0.136}, "3a", 0, 0, 0.4172]], "relaxed_in": "r²SCAN+rVV10", "starting_structure": "one between the relaxed MoSe2 and MoTe2, both begun in the structure of MoSe2, which is a calculated one from the Open Quantum Materials Database"}, "values": {"band_gap_eV": 1.4, "band_gap_with_spin_orbit_eV": 1.38, "gap_type": "indirect", "valence_top_at": "zone-boundary point k = (0, 0, 1.5)", "conduction_bottom_at": "near k = (0.19, 0.19, 0)", "least_direct_gap_eV": 1.82, "gaps_to_the_conduction_edge_at_other_points_eV": {"near k = (0.33, 0.33, 0.25)": 1.5}, "bowing_at_this_x_eV": -0.1, "end_members_gaps_in_this_structure_eV": {"MoSe2": 1.41, "MoTe2": 1.27}, "mixing_energy_meV_per_atom": 7.7, "interaction_parameter_eV_per_shared_site": 0.098, "formation_energy_eV_per_atom": -0.685, "density_g_per_cm3": 6.89, "volume_Å3_per_atom": 21.47, "volume_above_vegards_law_percent": 0.8, "mean_nearest_neighbour_distances_Å": {"Mo–Se": 2.53, "Mo–Te": 2.7}}, "ground_state": {"method": "r²SCAN+rVV10", "program": "dft", "energy_above_hull_meV_per_atom": 8}, "notes_on_the_results": {"notes": ["The structure is the supercell's average, in MoSe2's symmetry, and the atoms lie up to 0.25 Å from its sites. A learned potential took the relaxation's first steps, and DFT finished it."]}, "run_times": {"this_property": ["r²SCAN+rVV10 single point, 4 runs (3 atoms): from 8 s to 21 s (both of those: 264 k-points) on 4 vCPUs, summing to 62 s.", "r²SCAN+rVV10 relaxation, 5 runs (3 atoms): from 15 s (196 k-points, 2 steps) to 78 s (196 k-points, 10 steps) on 4 vCPUs, summing to 4.1 min.", "r²SCAN+rVV10 relaxation (99 atoms, 2×2×2 k-mesh, 7 steps): 50 min on 16 vCPUs (Intel Xeon).", "r²SCAN+rVV10 single point with band energies, 7 runs (3 atoms): from 5 s (33 k-points, bands at 5 k-points) to 19 s (338 k-points, bands at 157 k-points) on 4 vCPUs, summing to 74 s.", "r²SCAN+rVV10 single point with band energies (99 atoms, 1 k-point, bands at 10 k-points): 18 min on 16 vCPUs (Intel Xeon).", "The learned potential PET-MAD, first guess at the structure, which DFT may not use (3 atoms): 12 s on 4 vCPUs (Intel Xeon).", "The learned potential PET-MAD, relaxations of the shaken end members, with the choice of their supercell (99 atoms): 35 s on 4 vCPUs (Intel Xeon).", "HSE06 single point with band energies, 4 runs (3 atoms, bands at 5 k-points): from 20 s (33 k-points) to 23 s (256 k-points) on 16 vCPUs (AMD EPYC), summing to 87 s.", "icet and the learned potential PET-MAD, search for a special quasirandom structure, and its relaxation to start DFT from (99 atoms): 46 s on 4 vCPUs (Intel Xeon).", "r²SCAN+rVV10+SOC single point with band energies, 2 runs (3 atoms, 33 k-points, bands at 5 k-points): 13 to 31 s each on 4 vCPUs.", "HSE06 single point with unfolded bands (99 atoms, 1 k-point, bands at 3 k-points): 54 min on 32 vCPUs (AMD EPYC).", "Together these used 48 vCPU-hours.", "Its runs, timed or not, include those on its pure end members."]}}